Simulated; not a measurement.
{"formula": "RbTl2VSe4", "space_group": "I-42m", "property": "refractive index and optical absorption", "method": {"name": "r²SCAN+rVV10 by independent particles, moved to HSE06's gap, without excitons, local fields, phonons or spin–orbit coupling", "program": "dft", "known_error": "In our tests on 54 crystals with direct gaps over 1.2 eV, it missed the refractive index measured below the gap by 3% on average, while Abbe numbers were about a quarter too high, and absorption near the edge was often only half the measured."}, "notes": ["If p, d or f levels of Tl form a band edge, spin–orbit coupling mixes them, which can brighten a weak or forbidden transition, though not one that parity forbids, and can shrink the spread between polarisations.", "The onsets share the error of HSE06's gap. We have no test on such crystals, and in our tests on other compounds of early transition metals HSE06 was usually wider than the measured gap, mostly an edge of absorption, by 0.4 to 1.0 eV.", "Coordinates of k are in the reciprocal axes of the conventional cell.", "The remaining notes are on the crystal's structure and ground state.", "The gap in r²SCAN+rVV10 is typically 20 to 30% too narrow, by our tests."], "structure": {"cell": {"a": 7.707, "c": 8.123}, "sites": [["Rb", "2a", 0, 0, 0], ["Tl", "4c", 0, 0.5, 0], ["V", "2b", 0, 0, 0.5], ["Se", "8i", 0.1752, 0.1752, 0.3456]], "relaxed_in": "r²SCAN+rVV10", "starting_structure": "a calculated one from the Open Quantum Materials Database"}, "values": {"refractive_index_at_long_wavelengths": 2.73, "electronic_permittivity": 7.45, "refractive_index_at_589_nm": 3.26, "refractive_index_at_589_nm_by_polarisation": {"across c": 3.48, "along c": 2.77}, "birefringence_at_long_wavelengths": 0.382, "birefringence_at_589_nm": 0.707, "abbe_number": null, "onset_of_direct_absorption_at_1_per_μm_eV": 2.29, "onset_above_band_gap_eV": 0.03, "onset_of_direct_absorption_at_10_per_μm_eV": 2.48, "direct_absorption_at_589_nm_per_μm": 0, "efficiency_of_an_ideal_solar_cell_0.5_μm_thick_by_direct_absorption_percent": 16.3}, "ground_state": {"method": "r²SCAN+rVV10", "program": "dft", "energy_above_hull_meV_per_atom": 6, "magnetic_order": "none"}, "notes_on_the_results": {"notes": ["Every transition is moved up by 0.52 eV, which makes the least direct gap 2.26 eV, as in HSE06. That is also its band gap.", "The transition across r²SCAN+rVV10's least direct gap, at the zone-boundary point k = (0.5, 0.5, 0), is weak: its Kane energy 2|p|²/m is 0.62 eV, as a mean over polarisations (0.92 across c and 0.00 along c). That is summed over the 2 transitions within about 0.03 eV of the lowest. The first transition at that point whose mean Kane energy is 1 eV or more lies 0.42 eV higher.", "Some polarisation reaches 1 per μm at 2.28 eV, and at 2.43 eV all of them do, a spread of 0.15 eV. By axis, it is first reached at 2.28 eV across c and 2.43 eV along c.", "Up to 9 eV, the mean ε₂, smoothed by 0.1 eV, has peaks of 9.3 at 3.6 eV, 10 at 4.8 eV and 6.9 at 6.0 eV.", "The mean index rises by 0.9436 from 656 to 486 nm, for an Abbe number of 2.4, which doesn't count, since the crystal absorbs at or near those wavelengths.", "Sunlight (AM1.5G) offers 9.6 mA/cm² above the band gap of 2.26 eV, of which a film 500 nm thick on a mirror, with no reflection at its front, absorbs 9.0. With only the radiative loss of a perfect absorber with that gap, a film's efficiency would be 16.3%."]}, "run_times": {"this_property": ["HSE06 single point with band energies (8 atoms, 45 k-points, bands at 5 k-points): 37 s on 16 vCPUs (Intel Xeon).", "r²SCAN+rVV10 single point with independent-particle optics (8 atoms, 4×4×4 k-mesh, 104 bands, k·p interpolation between the k-points): 78 s on 4 vCPUs (Intel Xeon).", "r²SCAN+rVV10 single point with independent-particle optics (8 atoms, 4×4×4 k-mesh, 1 k-point for the optics, 21 empty bands): 32 s on 4 vCPUs (Intel Xeon).", "Together these used 17 vCPU-minutes."]}}